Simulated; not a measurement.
{"formula": "AgNiO2", "space_group": "P6_3/mmc", "property": "a calculation that gave no result", "of": {"calculation": "magnetocrystalline anisotropy", "settings": {"functional": "r2SCAN", "self-consistent": false}}, "method": {"name": "magnetocrystalline anisotropy, for the crystal as relaxed in r²SCAN+U (U = 2.4 eV on Ni)", "program": "dft"}, "notes": ["The remaining notes are on the crystal's structure and ground state.", "r²SCAN+U can choose the wrong magnetic order, or give one to a crystal that really has none."], "caution": "The crystal's structure or ground state is in some doubt; see the notes after the results.", "structure": {"cell": {"a": 2.947, "c": 12.202}, "sites": [["Ag", "2c", "1/3", "2/3", 0.25], ["Ni", "2a", 0, 0, 0], ["O", "4f", "1/3", "2/3", 0.0815]], "relaxed_in": "r²SCAN+U (U = 2.4 eV on Ni)", "starting_structure": "a calculated one from the Materials Project"}, "ground_state": {"method": "r²SCAN+U", "program": "dft", "energy_above_hull_meV_per_atom": 0, "magnetic_order": "ferromagnetic"}, "notes_on_the_results": {"notes": ["The anisotropy is not settled, since the spins' response to spin–orbit coupling could not be solved.", "The remaining notes are on the crystal's structure and ground state.", "The crystal comes out as a metal with its U, which suits insulators: a U favours moments, and an order of charges or orbitals that would open a gap can be missed."]}, "run_times": {"this_calculation": ["r²SCAN single point with force-theorem magnetic anisotropy (8 atoms, 507 k-points, spin-polarised): 28 s on 4 vCPUs (AMD EPYC).", "pymatgen, Ewald sums of magnetic dipoles: 1 s on 4 vCPUs (AMD EPYC).", "r²SCAN single point with force-theorem magnetic anisotropy, stopped by an error (8 atoms, 507 k-points, 4,056-point k-mesh for the non-self-consistent bands, spin-polarised): 30 s on 16 vCPUs (AMD EPYC).", "Together these used 9.9 vCPU-minutes."]}}